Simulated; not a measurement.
{"formula": "RbNaO", "space_group": "P4/nmm", "property": "phonon spectrum", "method": {"name": "harmonic phonons by finite displacements in r²SCAN", "program": "The DFT code for the forces and phonopy 4.13 for the interpolation, with our own scripts for the force constants and sums", "known_error": "In our tests of r²SCAN on insulators without moments, the highest optical frequency at Γ, without any longitudinal shift, was typically 1.3% from the measured one (91 crystals) and the entropy at 298 K 1.2% (62), with nine in ten within about 6 and 4%, but one soft polar mode was 30% too low."}, "notes": ["The force constants are from frozen waves at 10 distinct wavevectors, on a superlattice that is at least 16 Å across.", "The LO–TO splitting is from Born charges and ε∞ found by perturbation theory with r²SCAN.", "The optical frequencies at Γ are without the shift of the longitudinal modes.", "The sums over the modes are given whether or not the crystal survives to each temperature, and leave out anharmonicity and thermal expansion.", "An instability between the calculated wavevectors could be missed, as could a weak one to a uniform strain.", "The Debye temperature is that of a Debye spectrum with the same mean frequency, and can lie far from the usual one, which rests on the sound waves.", "The dispersion's lines are in the reciprocal axes of the conventional cell, and run from Γ up to the wave that doubles the primitive cell. A point with * is interpolated, which is least sure for the lowest branches, and can make a real mode imaginary. At ζ = 0 the longitudinal modes have their shift for that direction.", "The remaining notes are on the crystal's structure and ground state.", "The gap in r²SCAN is typically 20 to 30% too narrow, by our tests."], "caution": "The crystal's structure or ground state is in some doubt; see the notes after the results.", "structure": {"origin_choice": 2, "cell": {"a": 4.05, "c": 6.498}, "sites": [["Rb", "2c", 0.25, 0.25, 0.357], ["Na", "2a", 0.75, 0.25, 0], ["O", "2c", 0.25, 0.25, 0.8063]], "relaxed_in": "r²SCAN", "starting_structure": "a calculated one from the Materials Project"}, "values": {"has_imaginary_modes": false, "highest_frequency_cm-1": 402, "optical_frequencies_at_gamma_cm-1": [83, 83, 87, 87, 110, 154, 185, 222, 222, 253, 253, 273, 273, 292, 308], "highest_longitudinal_frequency_at_gamma_cm-1": 402, "frequencies_at_zone_boundary_cm-1": {"M": [28, 28, 90, 90, 113, 113, 155, 155, 201, 201, 223, 223, 249, 249, 300, 300, 302, 302], "Z": [41, 41, 59, 59, 83, 89, 98, 98, 172, 185, 224, 224, 252, 252, 273, 273, 331, 398], "R": [47, 47, 66, 66, 110, 110, 171, 171, 172, 172, 225, 225, 254, 254, 262, 262, 351, 351], "A": [59, 59, 85, 85, 93, 93, 155, 155, 206, 206, 246, 246, 249, 249, 294, 294, 302, 302], "X": [64, 64, 65, 65, 107, 107, 171, 171, 185, 185, 225, 225, 251, 251, 263, 263, 343, 343]}, "dispersion_cm-1": {"(ζ, 0, 0)": {"ζ = 0": [0, 0, 0, 83, 87, 87, 110, 110, 154, 185, 222, 222, 253, 273, 273, 292, 308, 389], "ζ = 1/8*": [22, 25, 41, 86, 88, 91, 98, 128, 155, 188, 220, 237, 254, 269, 272, 290, 302, 387], "ζ = 1/4*": [43, 45, 64, 81, 90, 99, 113, 154, 159, 194, 210, 256, 259, 262, 269, 285, 292, 379], "ζ = 3/8*": [55, 60, 66, 74, 99, 106, 142, 170, 181, 194, 204, 244, 259, 260, 262, 266, 316, 364], "ζ = 1/2": [64, 64, 65, 65, 107, 107, 171, 171, 185, 185, 225, 225, 251, 251, 263, 263, 343, 343]}, "(ζ, ζ, 0)": {"ζ = 0": [0, 0, 0, 83, 87, 87, 110, 110, 154, 185, 222, 222, 253, 273, 273, 292, 308, 389], "ζ = 1/8*": [32, 32, 54, 81, 91, 92, 99, 145, 156, 189, 231, 235, 252, 265, 272, 289, 296, 385], "ζ = 1/4": [38, 54, 75, 78, 100, 104, 118, 168, 197, 198, 217, 251, 252, 265, 266, 273, 285, 367], "ζ = 3/8*": [32, 40, 87, 87, 109, 111, 144, 177, 189, 201, 224, 238, 249, 256, 263, 294, 294, 338], "ζ = 1/2": [28, 28, 90, 90, 113, 113, 155, 155, 201, 201, 223, 223, 249, 249, 300, 300, 302, 302]}, "(0, 0, ζ)": {"ζ = 0": [0, 0, 0, 83, 83, 87, 87, 110, 185, 200, 222, 222, 253, 253, 273, 273, 308, 402], "ζ = 1/8*": [11, 11, 24, 79, 79, 91, 91, 109, 185, 195, 223, 223, 253, 253, 273, 273, 312, 401], "ζ = 1/4*": [23, 23, 47, 72, 72, 94, 94, 106, 185, 185, 223, 223, 253, 253, 273, 273, 320, 400], "ζ = 3/8*": [34, 34, 64, 64, 68, 97, 97, 99, 176, 185, 224, 224, 252, 252, 273, 273, 328, 399], "ζ = 1/2": [41, 41, 59, 59, 83, 89, 98, 98, 172, 185, 224, 224, 252, 252, 273, 273, 331, 398]}}, "density_of_states": {"bin_width_cm-1": 20, "percent_of_modes": [0, 3, 10, 6, 8, 9, 2, 4, 6, 8, 4, 4, 15, 9, 3, 2, 3, 3, 2, 1]}, "mean_frequency_cm-1": 183, "mean_frequency_by_element_cm-1": {"Rb": 82, "Na": 214, "O": 253}, "debye_temperature_of_the_mean_frequency_K": 352, "widest_gap_cm-1": 0, "zero_point_energy_meV_per_atom": 34.1, "vibrational_free_energy_meV_per_atom": {"50 K": 33, "100 K": 29, "200 K": 10, "298 K": -20, "600 K": -153, "1000 K": -389}, "vibrational_entropy_J_per_K_mol_atoms": {"50 K": 4.5, "100 K": 12.0, "200 K": 24.5, "298 K": 33.4, "600 K": 50.1, "1000 K": 62.7}, "isochoric_heat_capacity_J_per_K_mol_atoms": {"50 K": 7.3, "100 K": 14.6, "200 K": 21.1, "298 K": 23.0, "600 K": 24.4, "1000 K": 24.8}, "isochoric_specific_heat_at_298_K_J_per_g_K": 0.556, "mean_on_site_force_constant_N_per_m": {"Rb": 43, "Na": 68, "O": 65}, "rms_displacement_along_one_axis_at_298_K_Å": {"Rb": 0.15, "Na": 0.118, "O": 0.115}, "rms_displacement_along_one_axis_at_0_K_Å": {"Rb": 0.054, "Na": 0.063, "O": 0.069}, "rms_displacement_by_axis_at_298_K_Å": {"Rb": {"c": 0.135, "perpendicular to c": 0.157}, "Na": {"c": 0.131, "perpendicular to c": 0.112}, "O": {"c": 0.12, "perpendicular to c": 0.113}}}, "ground_state": {"method": "r²SCAN", "program": "dft", "energy_above_hull_meV_per_atom": 0, "magnetic_order": "none"}, "notes_on_the_results": {"notes": ["The zone's boundary is listed only where a wave doubles the cell. The softest mode there has 93% of its kinetic energy on Rb, and moves the atoms mostly perpendicular to c. Rb moves furthest.", "The spectrum has no gap wider than 6 cm⁻¹.", "The remaining notes are on the crystal's structure and ground state.", "Learned potentials relaxed some other structures of this formula and put them higher, and DFT didn't calculate them, so one may still be lower."]}, "run_times": {"this_property": ["r²SCAN single point, 7 runs (6 atoms, 256 k-points): 9 to 22 s each on 4 vCPUs (AMD EPYC), summing to 1.8 min.", "r²SCAN single point, 30 runs: from 9 s (12 atoms, 128 k-points) to 30 s (24 atoms, 64 k-points) on 16 vCPUs, summing to 8.6 min.", "r²SCAN DFPT permittivity and Born charges with their ground state (6 atoms, 96 k-points, further k-points of its own for the field's response): 13 s on 4 vCPUs (AMD EPYC).", "phonopy, phonon spectrum and thermal properties from given force constants (6 atoms): 3 s on 4 vCPUs (AMD EPYC).", "phonopy, phonon density of states from given force constants (6 atoms): 2 s on 4 vCPUs (AMD EPYC).", "phonopy, phonon dispersion from given force constants (6 atoms): 2 s on 4 vCPUs (AMD EPYC).", "Together these used 2.4 vCPU-hours."]}}